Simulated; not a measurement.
{"formula": "K4RhO5", "space_group": "I4", "property": "band gap", "method": {"name": "HSE06, without phonons or spin–orbit coupling", "program": "dft", "known_error": "In our one test on a magnet of a 4d or 5d metal HSE06's gap was about 2 eV wider than the measured one, and in 44 magnetic insulators of 3d metals it missed by 0.7 eV on average."}, "notes": ["Whether the gap is direct is judged in the zone of the magnetic cell, which is twice as large as the crystal's primitive cell and folds its bands.", "The remaining notes are on the crystal's structure and ground state.", "r²SCAN can choose the wrong magnetic order, or give one to a crystal that really has none."], "caution": "The crystal's structure or ground state is in some doubt; see the notes after the results.", "values": {"band_gap_eV": 2.12, "gap_type": "indirect, but nearly direct", "least_direct_gap_eV": 2.13}, "structure": {"cell": {"a": 8.018, "c": 5.378}, "sites": [["K", "8c", 0.0987, 0.2982, 0], ["Rh", "2a", 0, 0, 0.4532], ["O", "2a", 0, 0, 0.1123], ["O", "8c", 0.073, 0.2245, 0.5053]], "relaxed_in": "r²SCAN", "starting_structure": "a calculated one from the Alexandria database"}, "ground_state": {"method": "r²SCAN", "program": "dft", "energy_above_hull_meV_per_atom": 10, "band_gap_eV": 1.13, "magnetic_order": "antiferromagnetic"}, "notes_on_the_results": {"notes": ["The remaining notes are on the crystal's structure and ground state.", "The ground state leaves out spin–orbit coupling, which is strong on Rh, and can change or remove the moments, and with them the order and any gap."]}, "run_times": {"this_property": ["HSE06 single point with band energies (20 atoms, 36 k-points, bands at 6 k-points, spin-polarised): 88 s on 16 vCPUs (Intel Xeon)."]}}